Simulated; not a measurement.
{"formula": "CsRb2InP2", "space_group": "Ibam", "property": "effective masses", "method": {"name": "r²SCAN+rVV10 without spin–orbit coupling or phonons, as the bare bands' conductivity masses, averaged over each edge's carriers at 300 K", "program": "The DFT code and BoltzTraP2 26.3.1", "known_error": "In our tests against HSE06 with spin–orbit coupling, r²SCAN's mean masses were 8% off for the electrons of 12 semiconductors and 13% off for the holes of nine, which were mostly too light."}, "notes": ["A carrier's mass is the harmonic mean over directions.", "The distance to the next band is the least at one k-point, among the states within 0.1 eV of the edge."], "caution": "The crystal's structure or ground state is in some doubt; see the notes after the results.", "structure": {"cell": {"a": 8.314, "b": 14.567, "c": 7.001}, "sites": [["Cs", "4a", 0, 0, 0.25], ["Rb", "8j", 0.2027, 0.3196, 0], ["In", "4b", 0.5, 0, 0.25], ["P", "8j", 0.1724, 0.5944, 0]], "relaxed_in": "r²SCAN+rVV10", "starting_structure": "a calculated one from the Alexandria database"}, "values": {"electron_mass_mₑ": 0.23, "electron_masses_by_direction_mₑ": {"along a": 0.22, "along b": 0.23, "along c": 0.24}, "electron_density_of_states_mass_mₑ": 0.22, "effective_density_of_conduction_states_at_300_K_per_cm3": 2.6e+18, "conduction_bottom_at": "Γ", "distance_to_the_next_conduction_band_eV": 1.2, "hole_mass_mₑ": 2.7, "hole_masses_by_direction_mₑ": {"along a": 2.0, "along c": 2.4, "along b": 4.9}, "hole_density_of_states_mass_mₑ": 3.8, "effective_density_of_valence_states_at_300_K_per_cm3": 1.9e+20, "valence_top_at": "Γ", "distance_to_the_next_valence_band_eV": 0.04}, "ground_state": {"method": "r²SCAN+rVV10", "program": "dft", "energy_above_hull_meV_per_atom": 30, "magnetic_order": "none"}, "notes_on_the_results": {"notes": ["The remaining notes are on the crystal's structure and ground state.", "At its size, the gap in r²SCAN+rVV10 is typically 20 to 40% too narrow, by our tests, and can be under half the real one."]}, "run_times": {"this_property": ["r²SCAN+rVV10 single point with band energies, 6 runs (12 atoms, 72 k-points): from 11 s (bands at 30 k-points) to 31 s (bands at 182 k-points) on 16 vCPUs (Intel Xeon), summing to 2.1 min.", "r²SCAN+rVV10 single point with band energies (12 atoms, 72 k-points, bands at 1 k-point): 22 s on 4 vCPUs (Intel Xeon).", "BoltzTraP2, band interpolation and Boltzmann transport (12 atoms, 5 bands, 516 irreducible k-points): 11 s on 4 vCPUs (AMD EPYC).", "Together these used 36 vCPU-minutes."]}}